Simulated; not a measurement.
{"formula": "Zn3P2", "space_group": "P4_2/nmc", "property": "band gap under pressure", "method": {"name": "r²SCAN, from cells of slightly less and more volume with the shape and atoms relaxed, at 0 K", "program": "our DFT code", "known_error": "In our tests of r²SCAN on nine mostly stiff crystals without moments, the gap's dE/d ln V was on average 1.0 eV from the measured one and its dE/dP 7 meV per GPa, though a soft crystal's error per GPa can be many times that."}, "caution": "Some of these results are doubtful; see the notes after them.", "structure": {"origin_choice": 2, "cell": {"a": 8.03, "c": 11.336}, "sites": [["Zn", "8g", 0.25, 0.0332, 0.1352], ["Zn", "8g", 0.25, 0.5028, 0.3973], ["Zn", "8g", 0.25, 0.5335, 0.8568], ["P", "4c", 0.75, 0.25, 0.003], ["P", "4d", 0.25, 0.25, 0.4958], ["P", "8f", 0.0038, 0.9962, 0.25]], "relaxed_in": "r²SCAN", "starting_structure": "a measured one from the Crystallography Open Database"}, "values": {"gap_slope_with_pressure_meV_per_GPa": -4.5, "gap_slope_with_log_volume_eV": 0.33, "least_direct_gap_slope_with_log_volume_eV": 0.33, "hydrostatic_bulk_modulus_GPa": 73.7}, "ground_state": {"method": "r²SCAN", "program": "our DFT code", "energy_above_hull_meV_per_atom": 0, "band_gap_eV": 0.68, "magnetic_order": "none"}, "notes_on_the_results": {"notes": ["With 2% less and more volume (steps of 0.02 in ln V), and the shape and atoms relaxed, the pressure changes by +1.55 and −1.40 GPa, which is a bulk modulus of 73.7 GPa. Each 1% of volume changes a by 0.33% and c by 0.34%.", "The r²SCAN gap changes by −5 meV when squeezed and by +8 meV when stretched, so dE/d ln V is 0.33 eV and dE/dP is −4.5 meV per GPa.", "The gap stays direct, so the least direct gap has nearly the same slope.", "A slope of under 1 eV in the volume is within the method's error, so even its sign is unsure.", "The remaining notes are on the crystal's structure and ground state.", "Only estimates put some other structures of this formula higher, so one may still be lower. They rest partly on a stored DFT result in ABINIT's r²SCAN, shifted by a fit to the scale of our DFT code's r²SCAN, and partly on a structure that a learned potential relaxed, and DFT didn't.", "At its size, the gap in r²SCAN is typically 20 to 40% too narrow, by our tests, and can be under half the real one."]}, "run_times": {"this_property": ["Our DFT code, r²SCAN relaxation in a fixed cell, 5 runs (40 atoms, 64 k-points): from 23 s (1 step) to 56 s (5 steps) on 16 vCPUs (AMD EPYC), summing to 3.3 min.", "Our DFT code, r²SCAN single point with band energies, 3 runs (40 atoms, 36 k-points, bands at 21 k-points): 18 to 21 s each on 16 vCPUs (AMD EPYC), summing to 59 s.", "Together these used 68 vCPU-minutes."]}}